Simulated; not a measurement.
{"formula": "C10H8Cl2CuN2", "space_group": "P-1", "property": "orbital make-up of the electronic states", "method": {"name": "r²SCAN+rVV10, with Löwdin's projections of the states", "program": "our DFT code", "known_error": "In our tests on 61 crystals, our DFT code and VASP agreed within 0.05 eV on a centre and 1 point on a share nine times in ten, but another choice of orbitals often changes a share by 10 to 60% of itself, and typically moves a centre by 0.1 eV, or by 0.3 for an early metal's d and 0.7 for a metal's p."}, "notes": ["Our DFT code projects the states on free atoms' orbitals, made orthogonal by Löwdin's method, and our own script averages over energy, so counts and shares are approximate.", "A shell's centre is the mean energy of the middle 80% of its filled states, over all its element's atoms, and its marks are the means around their 10% and 90% points. Its count includes its share of the bonds, so a formally empty shell has one too.", "What a shell has below the lowest energy that is counted, as in the 2s bands of N, O and F, is left out, so its count can be short.", "Energies are from the valence-band top, and states are counted down to −12 eV. A shell may have gaps between its marks, so its centre is a mean and needn't be a level. Weight in a distant band can pull a mark far out, and the centre too.", "The shares of the highest filled and the lowest empty state are means over any states that are degenerate with them. Those within 0.3 eV can differ, since a flatter band nearby can outweigh that state.", "The rest of the states lies in shells that aren't named, such as most elements' outer s, or in no orbital, as between the atoms. Most metals' empty p shells aren't projected on, so their neighbours' counts and shares take in part of that weight.", "The remaining notes are on the crystal's structure and ground state.", "r²SCAN binds monovalent Cu in halides too weakly against divalent Cu and the metal, by 0.3 to 0.5 eV for each Cu atom in our tests against measurement. So it makes the real CuCl, CuBr and CuI unstable, and halides with less Cu too stable.", "Without a U, the gap in r²SCAN+rVV10 of a compound with moments on an open d shell can be several times too narrow.", "r²SCAN+rVV10 can choose the wrong magnetic order, or give one to a crystal that really has none."], "caution": "The crystal's structure or ground state is in some doubt; see the notes after the results.", "structure": {"cell": {"a": 7.118, "b": 8.931, "c": 9.167, "alpha": 114.56, "beta": 104.99, "gamma": 97.96}, "sites": [["N", "2i", 0.0671, 0.1787, 0.3406], ["N", "2i", 0.3623, 0.3199, 0.6359], ["H", "2i", 0.1322, 0.3082, 0.9633], ["H", "2i", 0.1281, 0.8047, 0.3231], ["H", "2i", 0.137, 0.788, 0.8385], ["H", "2i", 0.2795, 0.1041, 0.0441], ["H", "2i", 0.2883, 0.6089, -0.0008], ["H", "2i", 0.3258, 0.9148, 0.5716], ["H", "2i", 0.411, 0.9308, 0.143], ["H", "2i", 0.4468, 0.4588, 0.1566], ["Cu", "2i", 0.2251, 0.4266, 0.4987], ["C", "2i", 0.0826, 0.8833, 0.8095], ["C", "2i", 0.0683, 0.8918, 0.2829], ["C", "2i", 0.0804, 0.1716, 0.8762], ["C", "2i", 0.1395, 0.0682, 0.3887], ["C", "2i", 0.1601, 0.0577, 0.9218], ["C", "2i", 0.2987, 0.1472, 0.5573], ["C", "2i", 0.3792, 0.0536, 0.6338], ["C", "2i", 0.4057, 0.6813, 0.1249], ["C", "2i", 0.4722, 0.8589, 0.2047], ["C", "2i", 0.4925, 0.5969, 0.2099], ["Cl", "2i", 0.055, 0.52, 0.3215], ["Cl", "2i", 0.4501, 0.6888, 0.672]], "relaxed_in": "r²SCAN+rVV10", "starting_structure": "a measured one from the Crystallography Open Database"}, "values": {"filled_shells": {"N 2p": {"electrons_per_atom": 3.4, "centre_eV": -5.07, "lower_mark_eV": -9.4, "upper_mark_eV": -2.0}, "H 1s": {"electrons_per_atom": 0.7, "centre_eV": -6.26, "lower_mark_eV": -9.8, "upper_mark_eV": -3.8}, "Cu 3d": {"electrons_per_atom": 9.3, "centre_eV": -2.15, "lower_mark_eV": -3.9, "upper_mark_eV": -0.7}, "C 2p": {"electrons_per_atom": 2.7, "centre_eV": -5.36, "lower_mark_eV": -9.4, "upper_mark_eV": -1.9}, "Cl 3p": {"electrons_per_atom": 5.6, "centre_eV": -1.82, "lower_mark_eV": -3.5, "upper_mark_eV": -0.6}}, "shares_within_0.3_eV_of_the_valence_band_top_percent": {"Cl 3p": 43, "Cu 3d": 35, "N 2p": 12, "C 2p": 4, "H 1s": 1, "the rest": 5}, "shares_within_0.3_eV_of_the_conduction_band_bottom_percent": {"Cu 3d": 54, "Cl 3p": 22, "N 2p": 13, "C 2p": 3, "H 1s": 1, "the rest": 7}, "shares_of_the_highest_filled_state_percent": {"Cl 3p": 40, "Cu 3d": 28, "N 2p": 20, "C 2p": 5, "H 1s": 1, "the rest": 6}, "shares_of_the_lowest_empty_state_percent": {"Cu 3d": 55, "Cl 3p": 22, "N 2p": 11, "C 2p": 2, "H 1s": 1, "the rest": 8}, "other_spins_edge_below_the_valence_band_top_eV": 0.26, "other_spins_edge_above_the_conduction_band_bottom_eV": 0.51, "top_and_bottom_have_opposite_spins": true}, "ground_state": {"method": "r²SCAN+rVV10", "program": "our DFT code", "energy_above_hull_meV_per_atom": 247, "magnetic_order": "ferromagnetic", "kind_of_order_is_decided_in_this_method": false}, "notes_on_the_results": {"notes": ["The remaining notes are on the crystal's structure and ground state.", "The magnetic order is undecided, since the lowest states are too close to rank with confidence.", "The gap depends on the order: in r²SCAN+rVV10 and on the same k-points, another state, with opposed spins and no net moment, has a gap that is 0.12 eV wider."]}, "run_times": {"this_property": ["Our DFT code, r²SCAN+rVV10 single point with density of states (46 atoms, 4×4×4 k-mesh, 441-point k-mesh for the density of states, spin-polarised): 5.6 min on 16 vCPUs (Intel Xeon)."]}}